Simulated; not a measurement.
{"material": "AuPb₂ on AlSb(110)", "family": "metallic compounds on III–V and II–VI semiconductors", "design": {"semiconductor": "AlSb", "face": "(110)", "contact": "AuPb2"}, "name": "AuPb₂ on AlSb(110)", "semiconductor": "AlSb", "semiconductor_face": "(110)", "contact": "AuPb2", "contact_structure": "relaxed from COD 9009123", "contact_space_group": "I4/mcm", "spin": "none, so any magnetic order is left out", "terminating_element": null, "segregated_element": null, "method": "Periodic cells of alternating semiconductor and contact, each with two interfaces and its own orientation of the contact, which takes the strain. The learned potential PET-MAD chose each cell's endings and arrangement. Our DFT code then relaxed all but the semiconductor's middle in r²SCAN (PAW, 480 eV). A barrier joins r²SCAN's Fermi level to the bulk's HSE06 band edges through the electrostatic potential in that middle, with spin–orbit coupling in the valence edge. It and the interface energy are means of the cell's two interfaces. The interface energy is against the bulk semiconductor and the strained contact, whose strain energy is the learned potential's, at the chemical potentials given, which are in the middle of any range that is left free, and against the pure element for any added atoms. That with no reservoir has each cell at the potentials that favour it least, of those that the two crystals allow. A relaxation has settled once its forces are under 0.12 eV/Å and the next step promises under 0.03 eV, or once they are under 0.35 eV/Å and two steps have gained under 0.03 eV.", "check_against_measurements": {"summary": "This method failed its comparison with measurements on such contacts. Against 47 published barriers of cleanly laid contacts on III–V crystals, nearly all pure metals and two on an antimony-covered face, it was 0.30 eV off (root mean square), and 0.19 eV too low on average. The difference between two contacts on one crystal was 0.22 eV off, which is worse than the 0.17 eV of predicting none, though the difference between two semiconductors under one metal did beat that. These compounds, the ordered alloys and interface energies are unchecked. So these values are this method's, and aren't known to be a real contact's.", "properties": {}}, "notes": ["every interface is clean and at 0 K; the search lets the outer 3 to 4 Å of each crystal mix, which for a reactive metal can take up most or all of the contact, as that may be only 11 Å thick", "the search is short and can miss the lowest arrangement, and the barriers have no image lowering or band bending", "the k-mesh is shifted to leave out the zone's centre, so states at a band's very edge aren't sampled; a negative barrier means that the Fermi level lies in the band, and its size is rough", "VASP supplied the band edges' small steps from the k-mesh to the true extrema, and the spin–orbit shift"], "caution": "Some of these results are doubtful; see the notes after them.", "electron_barrier_eV": 1.12, "hole_barrier_eV": 0.45, "hse06_band_gap_eV": 1.57, "interface_energy_J_per_m2": 0.51, "interface_energy_with_no_reservoir_J_per_m2": 0.58, "values_are": "means over the cells", "cells_without_a_result": 0, "barrier_standard_error_eV": 0.1, "barrier_standard_error_is": "from the 0.14 eV by which such a contact's cells usually scatter", "chemical_potentials_against_the_elements_eV": {"Al": -0.27, "Sb": -0.27, "Au": -0.12, "Pb": -0.06}, "cells": [{"contact_face": "(101)", "contact_strains_percent": [6.5, -2.4], "area_angstrom2": 108.0, "formula": "Al52Au18Pb36Sb52", "electron_barrier_eV": 1.08, "hole_barrier_eV": 0.49, "interface_energy_J_per_m2": 0.48, "k_mesh": [4, 2, 1], "largest_force_eV_per_angstrom": 0.07, "relaxation_settled": true, "thickest_mixed_layer_angstrom": 0.0, "contact_atoms": 54, "contact_atoms_over_3.6_angstrom_from_the_semiconductors": 36, "structure_from_the_learned_potential": {"lattice_angstrom": [[-4.37, 6.18, 0.0], [-13.11, -6.18, 0.0], [3.653, 3.878, 41.967]], "species": ["Pb", "Pb", "Pb", "Au", "Au", "Au", "Pb", "Pb", "Pb", "Pb", "Pb", "Pb", "Au", "Au", "Au", "Pb", "Pb", "Pb", "Al", "Al", "Sb", "Al", "Al", "Sb", "Sb", "Sb", "Sb", "Sb", "Al", "Sb", "Al", "Sb", "Al", "Al", "Al", "Al", "Al", "Sb", "Al", "Sb", "Sb", "Sb", "Al", "Al", "Al", "Al", "Sb", "Sb", "Sb", "Sb", "Al", "Al", "Al", "Al", "Sb", "Sb", "Sb", "Sb", "Al", "Al", "Al", "Al", "Sb", "Sb", "Sb", "Sb", "Al", "Al", "Al", "Al", "Sb", "Sb", "Sb", "Sb", "Al", "Al", "Al", "Al", "Sb", "Sb", "Sb", "Sb", "Al", "Al", "Al", "Al", "Sb", "Sb", "Sb", "Sb", "Sb", "Sb", "Al", "Al", "Al", "Al", "Sb", "Sb", "Al", "Al", "Sb", "Sb", "Sb", "Al", "Al", "Sb", "Sb", "Sb", "Al", "Al", "Al", "Al", "Sb", "Sb", "Al", "Al", "Sb", "Sb", "Sb", "Sb", "Al", "Al", "Pb", "Au", "Pb", "Pb", "Au", "Au", "Pb", "Pb", "Pb", "Pb", "Pb", "Pb", "Au", "Au", "Au", "Pb", "Pb", "Pb", "Pb", "Pb", "Pb", "Au", "Au", "Au", "Pb", "Pb", "Pb", "Pb", "Pb", "Pb", "Au", "Au", "Au", "Pb", "Pb", "Pb"], "cartesian_positions_angstrom": [[-12.807, -1.38, -17.152], [-6.871, -1.655, -17.091], [-5.615, 4.613, -16.896], [-2.658, 4.009, -16.583], [-9.958, -2.398, -16.619], [-8.427, 3.518, -16.138], [-10.009, 0.823, -16.28], [-3.792, 1.017, -16.106], [-11.536, -5.129, -16.05], [-6.853, 1.241, -15.068], [-12.764, 1.87, -14.89], [-14.284, -3.779, -14.637], [-8.534, -1.184, -14.377], [-14.1, -0.841, -14.341], [-3.883, 4.894, -14.18], [-5.766, -2.085, -13.822], [-11.295, -2.092, -13.88], [-6.703, 4.306, -13.664], [-13.205, 0.046, -12.138], [-8.709, -0.036, -12.154], [-10.886, 1.564, -12.084], [-17.396, -0.062, -12.052], [-4.389, -0.094, -12.029], [-2.17, 1.445, -11.973], [-10.971, -4.51, -11.98], [-6.529, 1.581, -11.962], [-13.124, -1.5, -9.905], [-8.728, -1.53, -9.892], [-2.158, 3.068, -9.844], [-4.326, 4.616, -9.836], [-10.952, 3.041, -9.839], [-4.398, -1.573, -9.798], [-10.934, -3.035, -9.788], [-6.545, 3.126, -9.773], [-8.739, -0.017, -7.672], [-13.128, -0.004, -7.664], [-4.355, 6.171, -7.652], [-2.164, 1.538, -7.649], [-4.361, 0.003, -7.636], [-10.928, -4.619, -7.641], [-10.931, 1.525, -7.643], [-6.551, 1.534, -7.636], [-10.925, 3.09, -5.463], [-6.555, 3.09, -5.463], [-2.185, 3.09, -5.463], [-10.925, -3.09, -5.463], [-13.11, -1.545, -5.463], [-8.74, -1.545, -5.463], [-4.37, -1.545, -5.463], [-4.37, 4.635, -5.463], [-4.37, 0.0, -3.278], [0.0, 0.0, -3.278], [-13.11, 0.0, -3.278], [-8.74, 0.0, -3.278], [-10.925, 1.545, -3.278], [-6.555, 1.545, -3.278], [-2.185, 1.545, -3.278], [-10.925, -4.635, -3.278], [-2.185, 3.09, -1.092], [-10.925, -3.09, -1.092], [-6.555, -3.09, -1.092], [-6.555, 3.09, -1.092], [-4.37, -1.545, -1.092], [-4.37, 4.635, -1.092], [-13.11, -1.545, -1.092], [-8.74, -1.545, -1.092], [-13.11, 0.0, 1.092], [-8.74, 0.0, 1.092], [-4.37, 0.0, 1.092], [0.0, 0.0, 1.092], [-2.185, 1.545, 1.092], [-10.925, -4.635, 1.092], [-10.925, 1.545, 1.092], [-6.555, 1.545, 1.092], [-6.555, -3.09, 3.278], [-6.555, 3.09, 3.278], [-2.185, 3.09, 3.278], [-10.925, -3.09, 3.278], [-13.11, -1.545, 3.278], [-8.74, -1.545, 3.278], [-4.37, -1.545, 3.278], [-4.37, 4.635, 3.278], [-4.37, 0.0, 5.463], [-4.37, 6.18, 5.463], [-13.11, 0.0, 5.463], [-8.74, 0.0, 5.463], [-10.925, 1.545, 5.463], [-6.555, 1.545, 5.463], [-2.185, 1.545, 5.463], [-10.925, -4.635, 5.463], [-8.749, -1.564, 7.629], [-4.366, 4.626, 7.639], [-2.179, 3.089, 7.646], [-6.562, 3.095, 7.633], [-10.943, -3.096, 7.652], [-10.928, 3.086, 7.647], [-4.375, -1.539, 7.659], [-13.114, -1.527, 7.673], [-8.754, -0.02, 9.798], [-4.368, 6.166, 9.819], [-2.172, 1.536, 9.831], [-6.578, 1.532, 9.803], [-10.946, -4.625, 9.857], [-13.127, 0.016, 9.87], [-4.377, 0.014, 9.841], [-10.922, 1.541, 9.843], [-4.359, 4.574, 11.97], [-8.766, -1.578, 11.974], [-2.157, 3.054, 12.028], [-6.58, 3.09, 11.96], [-6.547, -3.053, 11.996], [-10.978, -3.085, 12.051], [-13.132, -1.496, 12.098], [-4.372, -1.494, 12.068], [-8.733, 0.001, 14.117], [-4.412, 6.009, 14.209], [-11.033, -4.604, 14.272], [-10.889, 1.58, 14.203], [-2.138, 1.574, 14.261], [-6.609, 1.617, 14.193], [-13.168, 0.047, 14.322], [-4.34, 0.056, 14.286], [-7.318, 4.055, 15.957], [-4.395, 4.522, 16.241], [-14.555, -2.107, 16.028], [-8.768, -2.06, 16.116], [-11.488, -3.101, 16.492], [-10.483, 2.813, 16.58], [-5.87, -0.338, 16.814], [-11.9, 0.01, 17.085], [-13.49, -5.16, 17.174], [-8.712, 0.8, 18.156], [-3.317, 0.929, 18.4], [-14.713, 0.836, 18.506], [-8.849, 3.902, 18.627], [-2.952, 4.14, 18.644], [-10.299, -1.881, 18.737], [-5.864, 3.289, 18.925], [-13.168, -2.721, 19.36], [-7.501, -2.918, 19.248], [-6.046, 0.108, 20.41], [-11.924, 0.207, 20.652], [-13.366, -6.152, 20.433], [-3.135, -0.972, 20.794], [-9.033, -0.696, 20.926], [-14.852, -0.846, 21.052], [-9.064, 2.434, 21.324], [-10.476, -3.685, 21.445], [-3.136, 2.462, 21.32], [-6.069, 3.184, 22.666], [-7.555, -2.819, 22.82], [-13.386, -3.046, 22.996], [-1.702, 0.252, 23.122], [-7.599, 0.331, 23.13], [-13.477, 0.288, 23.293], [-4.688, -0.607, 23.473], [-10.523, -0.613, 23.679], [-16.374, -0.677, 23.593]]}, "structure_relaxed_in_r2scan": {"lattice_angstrom": [[-4.37, 6.18, 0.0], [-13.11, -6.18, 0.0], [3.655, 3.944, 41.964]], "species": ["Pb", "Pb", "Pb", "Au", "Au", "Au", "Pb", "Pb", "Pb", "Pb", "Pb", "Pb", "Au", "Au", "Au", "Pb", "Pb", "Pb", "Al", "Al", "Sb", "Al", "Al", "Sb", "Sb", "Sb", "Sb", "Sb", "Al", "Sb", "Al", "Sb", "Al", "Al", "Al", "Al", "Al", "Sb", "Al", "Sb", "Sb", "Sb", "Al", "Al", "Al", "Al", "Sb", "Sb", "Sb", "Sb", "Al", "Al", "Al", "Al", "Sb", "Sb", "Sb", "Sb", "Al", "Al", "Al", "Al", "Sb", "Sb", "Sb", "Sb", "Al", "Al", "Al", "Al", "Sb", "Sb", "Sb", "Sb", "Al", "Al", "Al", "Al", "Sb", "Sb", "Sb", "Sb", "Al", "Al", "Al", "Al", "Sb", "Sb", "Sb", "Sb", "Sb", "Sb", "Al", "Al", "Al", "Al", "Sb", "Sb", "Al", "Al", "Sb", "Sb", "Sb", "Al", "Al", "Sb", "Sb", "Sb", "Al", "Al", "Al", "Al", "Sb", "Sb", "Al", "Al", "Sb", "Sb", "Sb", "Sb", "Al", "Al", "Pb", "Au", "Pb", "Pb", "Au", "Au", "Pb", "Pb", "Pb", "Pb", "Pb", "Pb", "Au", "Au", "Au", "Pb", "Pb", "Pb", "Pb", "Pb", "Pb", "Au", "Au", "Au", "Pb", "Pb", "Pb", "Pb", "Pb", "Pb", "Au", "Au", "Au", "Pb", "Pb", "Pb"], "cartesian_positions_angstrom": [[-12.787, -1.43, -17.164], [-6.874, -1.621, -17.089], [-5.62, 4.513, -16.91], [-2.663, 4.053, -16.595], [-9.904, -2.392, -16.648], [-8.46, 3.531, -16.167], [-10.006, 0.861, -16.253], [-3.788, 1.04, -16.135], [-11.512, -5.146, -16.09], [-6.854, 1.28, -15.087], [-12.812, 1.844, -14.872], [-14.312, -3.813, -14.696], [-8.547, -1.166, -14.367], [-14.102, -0.891, -14.324], [-3.841, 4.871, -14.141], [-5.822, -2.113, -13.814], [-11.303, -2.076, -13.906], [-6.684, 4.352, -13.701], [-13.196, 0.03, -12.155], [-8.689, -0.036, -12.157], [-10.879, 1.546, -12.055], [-17.404, -0.073, -12.05], [-4.39, -0.08, -12.016], [-2.173, 1.457, -11.986], [-10.971, -4.519, -11.993], [-6.533, 1.605, -11.956], [-13.13, -1.495, -9.905], [-8.723, -1.53, -9.89], [-2.158, 3.069, -9.835], [-4.326, 4.622, -9.815], [-10.944, 3.049, -9.827], [-4.39, -1.568, -9.788], [-10.938, -3.035, -9.803], [-6.534, 3.131, -9.757], [-8.739, -0.018, -7.674], [-13.128, -0.003, -7.668], [-4.349, 6.18, -7.645], [-2.167, 1.538, -7.644], [-4.362, 0.009, -7.634], [-10.926, -4.612, -7.642], [-10.931, 1.524, -7.636], [-6.558, 1.532, -7.626], [-10.925, 3.09, -5.463], [-6.555, 3.09, -5.463], [-2.185, 3.09, -5.463], [-10.925, -3.09, -5.463], [-13.11, -1.545, -5.463], [-8.74, -1.545, -5.463], [-4.37, -1.545, -5.463], [-4.37, 4.635, -5.463], [-4.37, 0.0, -3.278], [0.0, 0.0, -3.278], [-13.11, 0.0, -3.278], [-8.74, 0.0, -3.278], [-10.925, 1.545, -3.278], [-6.555, 1.545, -3.278], [-2.185, 1.545, -3.278], [-10.925, -4.635, -3.278], [-2.185, 3.09, -1.092], [-10.925, -3.09, -1.092], [-6.555, -3.09, -1.092], [-6.555, 3.09, -1.092], [-4.37, -1.545, -1.092], [-4.37, 4.635, -1.092], [-13.11, -1.545, -1.092], [-8.74, -1.545, -1.092], [-13.11, 0.0, 1.092], [-8.74, 0.0, 1.092], [-4.37, 0.0, 1.092], [0.0, 0.0, 1.092], [-2.185, 1.545, 1.092], [-10.925, -4.635, 1.092], [-10.925, 1.545, 1.092], [-6.555, 1.545, 1.092], [-6.555, -3.09, 3.278], [-6.555, 3.09, 3.278], [-2.185, 3.09, 3.278], [-10.925, -3.09, 3.278], [-13.11, -1.545, 3.278], [-8.74, -1.545, 3.278], [-4.37, -1.545, 3.278], [-4.37, 4.635, 3.278], [-4.37, 0.0, 5.463], [-4.37, 6.18, 5.463], [-13.11, 0.0, 5.463], [-8.74, 0.0, 5.463], [-10.925, 1.545, 5.463], [-6.555, 1.545, 5.463], [-2.185, 1.545, 5.463], [-10.925, -4.635, 5.463], [-8.75, -1.553, 7.635], [-4.371, 4.631, 7.638], [-2.181, 3.092, 7.644], [-6.563, 3.099, 7.63], [-10.939, -3.09, 7.651], [-10.929, 3.091, 7.646], [-4.378, -1.536, 7.656], [-13.116, -1.526, 7.668], [-8.759, -0.006, 9.811], [-4.37, 6.172, 9.82], [-2.178, 1.541, 9.82], [-6.579, 1.541, 9.792], [-10.948, -4.618, 9.849], [-13.127, 0.021, 9.868], [-4.378, 0.017, 9.843], [-10.931, 1.556, 9.84], [-4.373, 4.584, 11.968], [-8.776, -1.555, 11.99], [-2.173, 3.064, 12.013], [-6.59, 3.09, 11.955], [-6.555, -3.032, 11.99], [-10.973, -3.08, 12.046], [-13.138, -1.498, 12.082], [-4.378, -1.479, 12.069], [-8.742, 0.012, 14.155], [-4.415, 6.022, 14.212], [-11.037, -4.597, 14.263], [-10.903, 1.588, 14.176], [-2.143, 1.569, 14.232], [-6.605, 1.626, 14.183], [-13.168, 0.054, 14.307], [-4.363, 0.064, 14.308], [-7.347, 4.034, 15.993], [-4.401, 4.48, 16.196], [-14.545, -2.14, 16.061], [-8.746, -2.136, 16.127], [-11.51, -3.038, 16.448], [-10.381, 2.903, 16.478], [-5.888, -0.263, 16.937], [-11.865, -0.02, 17.079], [-13.406, -5.244, 17.2], [-8.783, 0.79, 18.201], [-3.25, 0.854, 18.468], [-14.695, 0.806, 18.523], [-8.879, 3.844, 18.653], [-2.962, 4.198, 18.654], [-10.322, -1.945, 18.759], [-5.823, 3.29, 18.866], [-13.2, -2.725, 19.332], [-7.494, -2.934, 19.218], [-6.01, 0.073, 20.437], [-11.9, 0.158, 20.631], [-13.397, -6.106, 20.512], [-3.113, -1.042, 20.784], [-8.966, -0.777, 20.909], [-14.822, -0.901, 21.054], [-9.034, 2.398, 21.338], [-10.472, -3.753, 21.414], [-3.212, 2.491, 21.343], [-6.089, 3.259, 22.752], [-7.569, -2.849, 22.797], [-13.371, -3.086, 22.992], [-1.796, 0.319, 23.131], [-7.608, 0.338, 23.128], [-13.418, 0.301, 23.266], [-4.672, -0.582, 23.5], [-10.481, -0.624, 23.647], [-16.358, -0.606, 23.557]]}}, {"contact_face": "(100)", "contact_strains_percent": [2.4, -7.0], "area_angstrom2": 81.0, "formula": "Al35Au13Pb32Sb39", "electron_barrier_eV": 1.15, "hole_barrier_eV": 0.42, "interface_energy_J_per_m2": 0.53, "rough_electron_barriers_at_the_semiconductors_upper_and_lower_faces_from_the_field_in_its_middle_eV": [1.1, 1.21], "k_mesh": [4, 4, 1], "largest_force_eV_per_angstrom": 0.058, "relaxation_settled": true, "thickest_mixed_layer_angstrom": 0.0, "contact_atoms": 45, "contact_atoms_over_3.6_angstrom_from_the_semiconductors": 31, "structure_from_the_learned_potential": {"lattice_angstrom": [[4.37, 6.18, 0.0], [-8.74, 6.18, 0.0], [3.185, 2.018, 43.057]], "species": ["Au", "Au", "Au", "Au", "Pb", "Pb", "Pb", "Pb", "Pb", "Pb", "Au", "Pb", "Pb", "Sb", "Sb", "Sb", "Al", "Al", "Al", "Sb", "Sb", "Al", "Sb", "Sb", "Al", "Sb", "Al", "Sb", "Al", "Al", "Sb", "Al", "Sb", "Al", "Sb", "Al", "Al", "Al", "Sb", "Sb", "Sb", "Al", "Al", "Al", "Sb", "Sb", "Sb", "Al", "Al", "Al", "Sb", "Sb", "Sb", "Al", "Al", "Al", "Sb", "Sb", "Sb", "Al", "Al", "Al", "Sb", "Sb", "Sb", "Al", "Al", "Al", "Sb", "Sb", "Sb", "Al", "Sb", "Al", "Al", "Sb", "Sb", "Sb", "Al", "Sb", "Al", "Al", "Sb", "Al", "Sb", "Sb", "Sb", "Pb", "Pb", "Pb", "Pb", "Pb", "Pb", "Pb", "Pb", "Au", "Au", "Au", "Au", "Pb", "Pb", "Pb", "Pb", "Pb", "Pb", "Pb", "Pb", "Au", "Au", "Au", "Au", "Pb", "Pb", "Pb", "Pb", "Pb", "Pb", "Pb", "Pb"], "cartesian_positions_angstrom": [[3.038, 6.555, -19.209], [-1.562, 9.324, -19.165], [0.813, 8.1, -19.096], [-3.674, 10.984, -18.826], [-1.054, 3.196, -17.839], [-5.299, 5.641, -17.831], [-6.115, 9.744, -17.594], [-1.781, 7.007, -17.456], [-8.434, 6.599, -16.493], [1.238, 6.434, -16.544], [-5.713, 7.495, -15.658], [-2.155, 9.062, -14.725], [-2.354, 3.033, -14.71], [-4.522, 5.127, -14.506], [0.109, 4.66, -14.278], [-4.408, 10.895, -14.168], [-6.501, 9.256, -14.092], [0.016, 6.138, -12.038], [-4.361, 6.202, -12.057], [-2.147, 7.711, -12.048], [2.162, 7.745, -12.046], [0.0, 0.051, -11.977], [-6.539, 7.738, -11.908], [-4.363, 4.631, -9.881], [-2.18, 9.269, -9.87], [-0.008, 4.635, -9.822], [-2.189, 3.082, -9.849], [-4.362, 10.824, -9.824], [2.183, 3.119, -9.759], [-4.359, 6.165, -7.672], [-2.187, 7.737, -7.663], [-0.01, 6.187, -7.645], [2.184, 7.725, -7.652], [-4.368, 12.363, -7.641], [-6.543, 7.71, -7.619], [-2.185, 9.27, -5.463], [-6.555, 9.27, -5.463], [-2.185, 3.09, -5.463], [-4.37, 4.635, -5.463], [-4.37, 10.816, -5.463], [0.0, 4.635, -5.463], [-4.37, 6.18, -3.278], [-4.37, 12.361, -3.278], [0.0, 6.18, -3.278], [-2.185, 7.725, -3.278], [-6.555, 7.725, -3.278], [2.185, 7.725, -3.278], [-2.185, 9.27, -1.092], [-6.555, 9.27, -1.092], [-2.185, 3.09, -1.092], [-4.37, 4.635, -1.092], [-4.37, 10.816, -1.092], [0.0, 4.635, -1.092], [-4.37, 6.18, 1.092], [-8.74, 6.18, 1.092], [0.0, 6.18, 1.092], [-2.185, 7.725, 1.092], [-6.555, 7.725, 1.092], [2.185, 7.725, 1.092], [-2.185, 9.27, 3.278], [-6.555, 9.27, 3.278], [-2.185, 3.09, 3.278], [-4.37, 4.635, 3.278], [-4.37, 10.816, 3.278], [0.0, 4.635, 3.278], [-4.37, 6.18, 5.463], [-8.74, 6.18, 5.463], [0.0, 6.18, 5.463], [-2.185, 7.725, 5.463], [-6.555, 7.725, 5.463], [2.185, 7.725, 5.463], [2.176, 3.12, 7.614], [-4.368, 10.813, 7.645], [-2.19, 3.096, 7.644], [-2.191, 9.268, 7.645], [-4.371, 4.63, 7.656], [-0.014, 4.649, 7.668], [-6.552, 7.734, 9.759], [-0.004, 0.024, 9.805], [2.182, 7.73, 9.821], [-4.382, 6.184, 9.832], [0.003, 6.198, 9.855], [-2.188, 7.738, 9.853], [-2.26, 9.356, 11.998], [-4.284, 11.065, 12.131], [-4.444, 4.793, 12.152], [-0.075, 4.849, 12.164], [-6.555, 9.176, 12.355], [-2.204, 2.834, 12.521], [-2.942, 7.119, 13.939], [-6.672, 6.523, 14.105], [0.032, 6.248, 14.84], [-0.899, 1.287, 15.272], [-4.483, 9.698, 15.35], [-5.09, 3.841, 15.311], [-2.546, 5.319, 16.317], [-4.746, 6.843, 16.443], [-6.959, 8.407, 16.578], [-0.331, 3.866, 16.556], [-7.37, 5.491, 17.601], [-2.989, 2.486, 17.591], [2.232, 5.239, 17.536], [-2.167, 8.216, 17.661], [0.01, 2.042, 19.11], [-4.341, 5.149, 19.036], [-5.126, 8.692, 19.07], [-0.798, 5.608, 19.069], [-4.731, 11.578, 20.37], [-0.405, 8.436, 20.404], [1.799, 6.914, 20.21], [-2.551, 10.015, 20.25], [1.402, 4.075, 21.373], [-3.005, 7.129, 21.495], [-2.194, 3.609, 21.375], [-6.483, 6.669, 21.476], [0.132, 6.774, 22.973], [-4.312, 9.886, 22.978], [-0.787, 0.998, 22.982], [-5.312, 3.927, 23.092]]}, "structure_relaxed_in_r2scan": {"lattice_angstrom": [[4.37, 6.18, 0.0], [-8.74, 6.18, 0.0], [3.155, 1.994, 43.082]], "species": ["Au", "Au", "Au", "Au", "Pb", "Pb", "Pb", "Pb", "Pb", "Pb", "Au", "Pb", "Pb", "Sb", "Sb", "Sb", "Al", "Al", "Al", "Sb", "Sb", "Al", "Sb", "Sb", "Al", "Sb", "Al", "Sb", "Al", "Al", "Sb", "Al", "Sb", "Al", "Sb", "Al", "Al", "Al", "Sb", "Sb", "Sb", "Al", "Al", "Al", "Sb", "Sb", "Sb", "Al", "Al", "Al", "Sb", "Sb", "Sb", "Al", "Al", "Al", "Sb", "Sb", "Sb", "Al", "Al", "Al", "Sb", "Sb", "Sb", "Al", "Al", "Al", "Sb", "Sb", "Sb", "Al", "Sb", "Al", "Al", "Sb", "Sb", "Sb", "Al", "Sb", "Al", "Al", "Sb", "Al", "Sb", "Sb", "Sb", "Pb", "Pb", "Pb", "Pb", "Pb", "Pb", "Pb", "Pb", "Au", "Au", "Au", "Au", "Pb", "Pb", "Pb", "Pb", "Pb", "Pb", "Pb", "Pb", "Au", "Au", "Au", "Au", "Pb", "Pb", "Pb", "Pb", "Pb", "Pb", "Pb", "Pb"], "cartesian_positions_angstrom": [[3.012, 6.493, -19.25], [-1.549, 9.352, -19.147], [0.824, 8.11, -19.004], [-3.684, 10.972, -18.71], [-1.028, 3.171, -17.899], [-5.299, 5.64, -17.817], [-6.168, 9.729, -17.572], [-1.784, 6.983, -17.478], [-8.471, 6.615, -16.452], [1.273, 6.49, -16.485], [-5.726, 7.517, -15.649], [-2.156, 9.047, -14.757], [-2.382, 3.028, -14.707], [-4.527, 5.147, -14.545], [0.091, 4.657, -14.283], [-4.412, 10.866, -14.135], [-6.518, 9.262, -14.084], [0.014, 6.146, -12.028], [-4.368, 6.203, -12.059], [-2.153, 7.711, -12.05], [2.169, 7.749, -12.043], [-0.002, 0.049, -11.962], [-6.546, 7.736, -11.902], [-4.367, 4.633, -9.876], [-2.174, 9.262, -9.869], [-0.01, 4.63, -9.82], [-2.193, 3.084, -9.842], [-4.36, 10.817, -9.815], [2.183, 3.12, -9.762], [-4.362, 6.168, -7.669], [-2.187, 7.736, -7.661], [-0.008, 6.186, -7.647], [2.184, 7.725, -7.65], [-4.367, 12.364, -7.639], [-6.546, 7.715, -7.621], [-2.185, 9.27, -5.463], [-6.555, 9.27, -5.463], [-2.185, 3.09, -5.463], [-4.37, 4.635, -5.463], [-4.37, 10.816, -5.463], [0.0, 4.635, -5.463], [-4.37, 6.18, -3.278], [-4.37, 12.361, -3.278], [0.0, 6.18, -3.278], [-2.185, 7.725, -3.278], [-6.555, 7.725, -3.278], [2.185, 7.725, -3.278], [-2.185, 9.27, -1.092], [-6.555, 9.27, -1.092], [-2.185, 3.09, -1.092], [-4.37, 4.635, -1.092], [-4.37, 10.816, -1.092], [0.0, 4.635, -1.092], [-4.37, 6.18, 1.092], [-8.74, 6.18, 1.092], [0.0, 6.18, 1.092], [-2.185, 7.725, 1.092], [-6.555, 7.725, 1.092], [2.185, 7.725, 1.092], [-2.185, 9.27, 3.278], [-6.555, 9.27, 3.278], [-2.185, 3.09, 3.278], [-4.37, 4.635, 3.278], [-4.37, 10.816, 3.278], [0.0, 4.635, 3.278], [-4.37, 6.18, 5.463], [-8.74, 6.18, 5.463], [0.0, 6.18, 5.463], [-2.185, 7.725, 5.463], [-6.555, 7.725, 5.463], [2.185, 7.725, 5.463], [2.173, 3.115, 7.619], [-4.371, 10.808, 7.638], [-2.187, 3.089, 7.648], [-2.196, 9.265, 7.642], [-4.378, 4.622, 7.652], [-0.017, 4.649, 7.671], [-6.558, 7.74, 9.767], [0.004, 0.013, 9.798], [2.194, 7.723, 9.815], [-4.403, 6.172, 9.827], [0.007, 6.197, 9.865], [-2.207, 7.716, 9.838], [-2.32, 9.369, 11.941], [-4.302, 11.114, 12.172], [-4.468, 4.694, 12.107], [-0.137, 4.905, 12.216], [-6.589, 9.237, 12.351], [-2.207, 2.77, 12.554], [-2.997, 7.055, 13.905], [-6.593, 6.616, 14.065], [0.043, 6.384, 14.876], [-0.811, 1.223, 15.296], [-4.484, 9.685, 15.358], [-5.026, 3.88, 15.322], [-2.524, 5.326, 16.25], [-4.7, 6.878, 16.517], [-6.929, 8.427, 16.575], [-0.292, 3.889, 16.467], [-7.364, 5.502, 17.61], [-2.902, 2.526, 17.573], [2.221, 5.27, 17.544], [-2.11, 8.266, 17.702], [0.039, 2.009, 19.149], [-4.319, 5.166, 19.056], [-5.133, 8.711, 19.069], [-0.82, 5.62, 19.02], [-4.753, 11.567, 20.332], [-0.388, 8.463, 20.399], [1.774, 6.914, 20.177], [-2.551, 10.01, 20.213], [1.39, 4.112, 21.449], [-3.016, 7.127, 21.511], [-2.184, 3.566, 21.429], [-6.536, 6.615, 21.492], [0.082, 6.782, 22.932], [-4.314, 9.857, 22.909], [-0.816, 0.954, 22.935], [-5.313, 3.929, 23.13]]}}], "notes_on_the_results": {"notes": ["in cell 2 the two interfaces together are rich in the semiconductor's anions, as the search could choose among a face's endings and add atoms; a real contact with fewer to draw on could have another barrier", "the search could add or remove atoms at the chemical potentials given, as if from a reservoir, and the interface energy includes what that gained; had the two crystals been their only source, with pure elements left over, the same cells would give 0.58 J/m², or less if those elements reacted in turn"]}, "run_times": ["structure search with the learned potential PET-MAD, 2 runs (119 to 158 atoms): 747 to 871 s each on 16 vCPUs (AMD EPYC).", "r²SCAN relaxation in our DFT code, 2 runs (119 to 158 atoms): 250 to 432 s each on 16 vCPUs (AMD EPYC, Intel Xeon).", "r²SCAN single point in our DFT code (158 atoms): 358 s on 60 vCPUs (AMD EPYC).", "r²SCAN single point in our DFT code (119 atoms): 493 s on 16 vCPUs (AMD EPYC)."]}